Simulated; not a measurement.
{"formula": "CuTe", "space_group": "Pmmn", "property": "sound speeds, the Debye temperature, and rough estimates of the thermal conductivity", "method": {"name": "Christoffel's equation for sound, starting from the crystal as relaxed in LDA", "program": "dft", "run_in": "LDA", "by_quantity": ["Debye temperature, longitudinal speed of sound, transverse speed of sound: LDA, from the elastic constants"], "in_general": "The elastic constants, from strained cells in the ground state's own method, give the speeds and the Debye temperature. Cahill's model gives the conductivity of a glass, and Slack's formula a rough one for the crystal, with no scattering calculated and the anharmonicity guessed from Poisson's ratio. In our test on 51 measured crystals, with r²SCAN's elastic constants, Slack's was typically off by a factor of 2.6, either way. The ground state's own program gives the stresses. Our own scripts fit the elastic constants to them, and apply the published formulas.", "caveats": ["LDA has no long-range dispersion forces, so any speed that rests on contacts between neutral layers, chains or molecules is unsure."]}, "notes": ["LDA has no long-range dispersion forces, so any speed that rests on contacts between neutral layers, chains or molecules is unsure."], "structure": {"origin_choice": 2, "cell": {"a": 3.179, "b": 3.886, "c": 6.857}, "sites": [["Cu", "2a", 0.25, 0.25, 0.0349], ["Te", "2b", 0.25, 0.75, 0.2769]], "relaxed_in": "LDA", "starting_structure": "a measured one from the Crystallography Open Database"}, "values": {"longitudinal_sound_speed_of_a_polycrystal_in_km/s": 2.81, "shear_sound_speed_of_a_polycrystal_in_km/s": 1.58, "Debye_mean_of_the_sound_speeds_in_km/s": 1.71, "highest_sound_speed_in_any_direction_in_km/s": 3.68, "lowest_sound_speed_in_any_direction_in_km/s": 1.29, "acoustic_impedance_of_a_polycrystal_in_MRayl": 21.1, "Debye_temperature_from_the_elastic_constants_in_K": 184, "least_lattice_thermal_conductivity_at_300_K_by_Cahill's_model_in_W/(m_K)": 0.42, "lattice_thermal_conductivity_at_300_K_by_Slack's_formula_in_W/(m_K)": null}, "notes_on_the_results": {"notes": ["Sound, from the elastic constants by the DFT code's LDA: in a polycrystal 2.81 km/s lengthwise and 1.58 in shear, from a bulk modulus of 34.2 GPa, a shear modulus of 18.7 GPa and a density of 7.50 g/cm³. Its acoustic impedance is 21.1 MRayl.", "The three waves' speeds in km/s are 2.79, 1.89 and 1.29 along a; 3.68, 1.89 and 1.69 along b; 2.16, 1.69 and 1.29 along c. Over all directions they range from 1.29 to 3.68.", "Debye temperature: 184 K, from a mean speed of 1.71 km/s, which is over the single crystal's directions and weights the slowest waves most.", "Cahill's model gives 0.42 W/(m K) at 300 K for the conductivity that its lattice would have as a glass, which is roughly the least that it could have.", "In LDA it is a metal, whose electrons carry and scatter heat, so Slack's estimate is left out."]}, "run_times": {"this_calculation": ["LDA relaxation in a fixed cell for the elastic constants, 6 runs (4 atoms, 4,807 k-points): from 35 s (4 steps) to 2.5 min (5 steps) on 16 vCPUs (AMD EPYC), summing to 5.7 min."]}}